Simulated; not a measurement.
{"formula": "CuAu3", "space_group": "I4/mmm", "property": "optical response and colour of a metal", "method": {"name": "r²SCAN", "program": "dft", "known_error": "In our tests on 21 metals, its reflectance near 633 nm missed the measured one by 4 percentage points in the median, but by 19 to 28 in copper, TiN and AuAl₂, and in an earlier test by 38 in VN."}, "notes": ["The spectrum is that of independent particles, without local fields or spin–orbit coupling. The free electrons' damping isn't calculated, but taken as 0.1 eV. The transitions between bands are smeared by 0.1 eV, and their lifetimes, which would smooth peaks and dips, are left out.", "A reflectance is a flat surface's at normal incidence, and the colour is that of its mirror reflection in daylight. They and ε are means over polarisations. The film is free-standing and has that mean ε, and the sunlight is AM1.5G. The sphere is far smaller than the wavelength, and a value for a range is a mean over photon energy.", "r²SCAN puts the filled d bands of Cu and Au too high, so any transitions from them begin too low, in a true metal by some tenths of an eV.", "The lowest plasmon is taken as the first energy at which ε₁ rises through zero with an ε₂ under 2, or under 5 if that zero is sharp."], "caution": "The crystal's structure or ground state is in some doubt; see the notes after the results.", "structure": {"cell": {"a": 3.987, "c": 16.252}, "sites": [["Cu", "4e", 0, 0, 0.1265], ["Au", "4c", 0, 0.5, 0], ["Au", "4d", 0, 0.5, 0.25], ["Au", "4e", 0, 0, 0.3755]], "relaxed_in": "r²SCAN", "starting_structure": "a calculated one from the Alexandria database"}, "values": {"unscreened_plasma_energy_of_free_electrons_eV": 7.82, "least_unscreened_plasma_energy_over_polarisations_eV": 7.5, "polarisation_of_plasmon_and_onset": "along c", "lowest_plasmon_eV": null, "interband_onset_eV": null, "reflectance_percent": {"450 nm": 47, "550 nm": 59, "633 nm": 71, "650 nm": 74}, "permittivity_at_633_nm": {"ε1": -8.9, "ε2": 6.4}, "interband_ε2": {"0.5 eV": 112, "0.75 eV": 23, "1 eV": 8.0, "1.25 eV": 3.8, "1.5 eV": 2.1, "2 eV": 6.0, "3 eV": 7.7, "5 eV": 4.7}, "plasmonic_quality_−ε1/ε2_at_633_nm": 1.4, "colour_CIELAB": {"L*": 82, "a*": 4, "b*": 13, "C*": 13}, "sunlight_absorbed_by_an_opaque_piece_percent": 22, "daylight_through_a_10_nm_film_percent": 46, "width_of_hyperbolic_range_eV": 0.0, "absorption_of_a_small_sphere_in_water_um2_per_um3": {"400 to 700 nm": 31, "700 to 1350 nm": 1.2}, "mean_interband_ε2_from_800_to_2500_nm": 19}, "ground_state": {"method": "r²SCAN", "program": "dft", "energy_above_hull_meV_per_atom": 17, "magnetic_order": "none"}, "notes_on_the_results": {"notes": ["The free electrons' plasma energy is 7.82 eV (7.5 across c and 8.4 along c). The plasmon is given for light polarised along c, where the crystal conducts best. That polarisation's ε₁ first rises through zero at 5.47 eV, but with an ε₂ of 4.2 that is too damped to count as a plasmon. With such a loss a zero counts only if its width is under a fifth of its energy, and this one's width is more than that energy. That polarisation has no plasmon up to 24 eV.", "Up to 8 eV, the mean ε₂ of the transitions between bands has a local peak of 8.0 at 3.4 eV. For light polarised along c, the ε₂ of the transitions between bands is already over 1 at 0.3 eV, the lowest energy that is looked at, so no onset is given.", "The absorption of a small sphere of it in water has no strong, clear peak between 0.5 and 5 eV, but rises to 85 μm² per μm³ by 5 eV. The sphere's plasmon needs ε₁ near −3.5 and a small ε₂.", "From 5.48 eV to 5.58 eV, ε₁ is negative for one polarisation and positive for another. But to count as hyperbolic it has to be larger in size than ε₂ in both, and no such range is 0.05 eV wide. Within that stretch it comes nearest at 5.52 eV, where ε is −0.05 + 4.4i across c and 0.06 + 4.2i along c.", "The remaining notes are on the crystal's structure and ground state.", "Another structure of this formula, one from Alexandria in space group P4/mmm, lies 14 meV per atom below the crystal."]}, "run_times": {"this_property": ["r²SCAN single point with independent-particle optics (8 atoms, 512 k-points, 120 bands, k·p interpolation between the k-points): 1.9 min on 4 vCPUs (Intel Xeon)."]}}